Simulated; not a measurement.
{"formula": "TlH2Cl3", "space_group": "C2/c", "property": "electric field gradients and quadrupole couplings", "method": {"name": "r²SCAN", "program": "dft", "known_error": "In our tests on 74 crystals, 83 quadrupole couplings of various elements lay typically 10% from the measured ones, and within 25% four times in five, though small ones can be far off."}, "notes": ["The gradients are for atoms at rest. Vzz is the tensor's principal value of largest size. A coupling is the size of eQVzz/h, for the isotope's tabulated quadrupole moment Q (Stone, IAEA, INDC(NDS)-0833, 2021). A site's number counts its element's sites in the structure's order.", "Spin–orbit coupling is left out, which can move the gradients at and beside Tl. In our tests it moved some heavy elements' by next to nothing, and Bi's in Bi₂Se₃ by over half.", "We haven't compared a gradient at Tl with measurement, so the known error doesn't cover it.", "Our tests had no ²H.", "The remaining notes are on the crystal's structure and ground state.", "Without spin–orbit coupling, the gap in r²SCAN of a halide of Tl or Pb is typically about 10% too narrow.", "With spin–orbit coupling a gap in r²SCAN is usually too narrow, so it needn't be nearer the real one than the gap without."], "caution": "The crystal's structure or ground state is in some doubt; see the notes after the results.", "values": {"sites": {"Tl": {"Vzz_1e21_V_per_m2": -6.1, "asymmetry": 0.26}, "H": {"Vzz_1e21_V_per_m2": 1.39, "asymmetry": 0.01, "isotope": "2H", "quadrupole_coupling_size_MHz": 0.096, "highest_NQR_line_MHz": 0.073}, "Cl1": {"Vzz_1e21_V_per_m2": -4.96, "asymmetry": 0.01, "Vzz_axis": "at 83° to the line to its nearest atom, an H", "isotope": "35Cl", "quadrupole_coupling_size_MHz": 9.81, "highest_NQR_line_MHz": 4.9}, "Cl2": {"Vzz_1e21_V_per_m2": 22.4, "asymmetry": 0.11, "Vzz_axis": "towards a neighbouring H", "isotope": "35Cl", "quadrupole_coupling_size_MHz": 44.2, "highest_NQR_line_MHz": 22.2}}}, "structure": {"cell": {"a": 11.044, "b": 7.788, "c": 6.975, "beta": 113.88}, "sites": [["Tl", "4e", 0, 0.2225, 0.25], ["H", "8f", 0.1264, 0.3321, 0.733], ["Cl", "4e", 0, 0.8263, 0.25], ["Cl", "8f", 0.2021, 0.5542, 0.183]], "relaxed_in": "r²SCAN", "starting_structure": "a calculated one from the Alexandria database"}, "ground_state": {"method": "r²SCAN", "program": "dft", "energy_above_hull_meV_per_atom": 5, "magnetic_order": "none"}, "notes_on_the_results": {"notes": ["By Löwdin's projections, Cl1's p orbital along the axis of Vzz holds 1.91 electrons, and the two across it 1.78 each on average; Cl2's p orbital along the axis of Vzz holds 1.47 electrons, and the two across it 1.93 each on average. These counts move charge from anions to cations, so they compare only between sites with like neighbours, and to about 0.03 electron. In our tests such counts followed large changes of a gradient, but not always those of about 10%.", "The remaining notes are on the crystal's structure and ground state.", "The crystal's relaxation moved far from the starting structure."]}, "run_times": {"this_property": ["r²SCAN single point with electric field gradients (12 atoms, 144 k-points): 12 s on 4 vCPUs (AMD EPYC).", "r²SCAN single point (12 atoms, 144 k-points): 11 s on 4 vCPUs (AMD EPYC).", "Together these used 92 vCPU-seconds."]}}